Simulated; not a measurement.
{"material": "amorphous Si₃₅Sr₂₄Ti₂₂Al₁₉ oxide", "nominal_atomic_percent": {"Al": 7.13, "O": 62.48, "Si": 13.13, "Sr": 9.01, "Ti": 8.26}, "how_its_cells_were_made": "The learned potential PET-MAD-S 1.6 cooled 6 melts of about 99 atoms (starting temperature 3700 to 4400 K) at 80 to 97 K/ps, with its pressure corrected to DFT's, to 45% of their starting temperature, and then to 300 K in a few ps. VASP, in r²SCAN+rVV10 without spin, then relaxed each glass's atoms and volume at 0 K. Springs kept the hot anions from pairing. So fast a quench leaves more disorder than a real glass has, and the composition may really crystallise or unmix.", "cell": "Number 2 of 6. One cell's values scatter about the glass's.", "atoms_in_the_cell": {"Al": 6, "O": 62, "Si": 13, "Sr": 9, "Ti": 9}, "structure": {"method": "A learned potential's quench, last relaxed in r²SCAN+rVV10 by our DFT code.", "cubic_cell_side_angstrom": 10.958, "positions_angstrom": {"Al": [[6.44, 7.84, 7.12], [6.31, 10.76, 2.79], [10.95, 4.32, 7.1], [5.12, 3.93, 9.62], [0.5, 8.0, 10.04], [9.41, 8.97, 5.45]], "O": [[9.67, 5.37, 7.83], [8.38, 4.61, 4.78], [1.25, 3.76, 8.11], [6.82, 8.64, 5.53], [2.84, 8.79, 6.26], [7.05, 6.67, 3.94], [3.03, 1.14, 4.75], [4.06, 7.34, 0.45], [4.76, 7.31, 7.02], [1.45, 10.05, 4.53], [3.72, 4.83, 10.33], [0.16, 8.53, 6.22], [7.86, 4.0, 1.45], [8.6, 4.52, 10.12], [7.34, 1.94, 5.85], [10.0, 8.02, 8.95], [10.64, 5.14, 3.76], [8.83, 9.57, 7.09], [8.45, 1.83, 10.88], [0.62, 5.75, 6.25], [0.97, 1.41, 3.4], [10.37, 3.26, 5.84], [6.25, 9.01, 2.8], [10.35, 3.44, 0.8], [4.89, 2.87, 5.41], [9.81, 10.79, 5.02], [4.92, 0.7, 7.13], [9.2, 8.98, 3.59], [5.54, 5.29, 1.25], [10.57, 0.03, 9.19], [4.6, 7.91, 4.35], [0.49, 0.99, 0.49], [6.21, 0.23, 1.1], [1.63, 9.29, 9.56], [5.34, 0.91, 3.65], [2.82, 10.71, 2.36], [7.78, 0.36, 3.45], [1.19, 7.26, 3.49], [1.11, 6.81, 8.59], [8.18, 10.12, 10.26], [6.27, 5.31, 9.61], [7.05, 6.04, 6.58], [6.31, 9.4, 8.08], [0.76, 6.84, 0.36], [10.63, 9.17, 0.4], [2.24, 0.93, 9.25], [5.17, 10.89, 9.81], [5.66, 2.58, 10.62], [4.04, 2.91, 2.88], [1.83, 3.04, 1.5], [1.28, 10.7, 7.18], [9.61, 2.71, 3.33], [3.03, 5.3, 1.86], [7.53, 7.39, 8.56], [9.87, 0.23, 2.1], [7.82, 6.98, 0.72], [4.6, 3.44, 8.05], [2.09, 4.18, 4.01], [7.32, 3.66, 7.78], [9.18, 7.14, 5.6], [6.97, 1.04, 8.49], [2.98, 6.26, 5.49]], "Si": [[8.84, 3.37, 0.3], [2.72, 3.86, 2.58], [6.22, 8.09, 4.13], [9.85, 3.88, 4.4], [3.81, 7.6, 5.74], [2.09, 0.3, 3.67], [1.22, 10.71, 8.9], [1.44, 9.53, 6.05], [7.95, 6.13, 5.23], [4.31, 1.97, 4.21], [4.1, 5.77, 0.7], [9.23, 10.63, 3.51], [5.73, 10.89, 8.28]], "Sr": [[2.28, 8.36, 1.73], [2.75, 1.98, 7.17], [6.09, 8.73, 0.15], [9.93, 7.09, 2.16], [3.11, 5.52, 7.81], [1.08, 4.6, 10.51], [3.32, 1.16, 0.4], [7.13, 2.79, 3.51], [9.28, 1.09, 7.01]], "Ti": [[6.06, 2.36, 6.91], [0.07, 1.97, 1.94], [1.35, 5.85, 4.48], [10.73, 7.01, 7.44], [7.16, 5.42, 0.4], [9.98, 10.76, 0.1], [8.44, 9.01, 8.73], [7.79, 5.22, 8.33], [6.69, 1.09, 10.52]]}}, "density": {"method": "The volume that VASP's r²SCAN+rVV10 gave after the learned potential's quench.", "known_error": "It was 4% from the measured density (root mean square) in 45 oxide glasses and dense films.", "g_per_cm3": 3.46}, "thermal_conductivity": {"method": "Calculated by the harmonic theory of Allen and Feldman, in r²SCAN+rVV10 without spin, by our plane-wave PAW DFT code. That relaxed the cell's atoms again at its volume, to 0.003 eV/Å, and found its force constants by perturbation theory, at 500 eV and Γ. They were interpolated to 4×4×4 wavevectors, with the long-ranged forces of the Born charges. A mode's diffusivity sums its couplings to the others by the heat flux, and we gave that sum's delta function a Gaussian's standard deviation of 1.3 meV, which is four spacings of the lower half of the modes. The modes have Bose–Einstein statistics, and the structure is frozen at every temperature. Anharmonicity, the long free paths of sound waves, any electrons' heat and a film's interfaces are left out.", "known_error": "It usually reads low, and it failed its check on films. For about 55 bulk oxide glasses at room temperature, it gave a median 0.8 of the measured value, and 0.65 to 1.1 for eight in ten. About a quarter of those were measured as diffusivities, which we multiplied by our own heat capacities. For 19 oxide and nitride films the median was 0.8 too, but that range was 0.5 to 1.6, and it predicted the changes between one laboratory's films no better than assuming none. In–Zn and In–Ga–Zn oxides read 0.45 to 0.75, and no oxide of Hf or Zr could be checked. Other temperatures are nearly unchecked, and the cold values can be much lower still, as Si₃N₄'s was at 100 K.", "at_300_k_w_per_m_k": 0.784, "along_x_y_and_z_at_300_k_w_per_m_k": [0.8, 0.766, 0.787], "by_temperature_w_per_m_k": {"100 K": 0.395, "150 K": 0.546, "200 K": 0.653, "250 K": 0.729, "300 K": 0.784, "400 K": 0.858, "500 K": 0.901, "600 K": 0.929}}, "dielectric_response": {"method": "Perturbation theory in r²SCAN+rVV10 by our DFT code, on a shifted 2×2×2 mesh, with the ions' part from the harmonic modes at Γ. One soft mode can dominate that part in a cell.", "known_error": "These weren't themselves checked against measurements. In 356 oxide cells both constants were a median 2% above those of a method in VASP, whose static constant erred by about 25% against measured oxides. That one was 1.6 to 1.8 times too high for five of nine films with much La or Zr, and only 0.4 to 0.6 of the four highest measured constants, those of Nb₂O₅, SrTa₂O₆, LaLuO₃ and a bismuth borate.", "electronic_dielectric_constant": 3.12, "static_dielectric_constant": 10.4, "mean_born_charges_e": {"Al": 2.76, "O": -1.93, "Si": 3.28, "Sr": 2.55, "Ti": 4.2}}, "run_times": ["r²SCAN+rVV10 relaxation, perturbation theory with a field and Allen–Feldman sums in our DFT code (99 atoms): 434 s on 16 vCPUs (AMD EPYC)."]}